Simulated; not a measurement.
{"step": "SiHCl3* → SiHCl2* + Cl*", "covered_by": "Cl*, 12 in the cell, or 7.9 a nm²", "face": "TaSi₂(10-12)", "about": "Part of a network of reactions for the thermal atomic layer deposition of TaSi2 on itself. The slab was cut from the crystal at rev-vdW-DF2's lattice (a = 4.800, c = 6.586 Å), and is 7.6 Å thick, with its lowest 52% of atoms held and Si outermost. In rev-vdW-DF2 it had the lowest surface energy of 24 endings of 6 low-index faces that aren't polar, each in its smallest cell, at chemical potentials midway between those of the film's equilibria with its two neighbouring solids. In rev-vdW-DF2's tests of this slab with Cl, CO and an adatom, a finer k-mesh than the energies' moved an energy of adsorption by up to 0.009 eV (0.6%), a wider cell (where the site was the same) by 0.01 eV (0.7%), and more held layers by 0.06 eV (3.8%), where the percentages are of those energies' mean size.", "method": "Plane-wave PAW DFT in our DFT code. rev-vdW-DF2 made the structures and vibrations, from starts that learned potentials proposed, and r²SCAN+rVV10, optB88-vdW and RPBE are single points on those structures. optB88-vdW is close kin to rev-vdW-DF2, so their agreement shows little. RPBE has no dispersion, so it binds large fragments too weakly, to the slab and to each other. A star marks what is adsorbed. Energies are electronic, with no zero-point energy unless they say so. PET-MAD ran with D3 dispersion. The slab is Ta27Si60, with its lowest 45 atoms held, in a cell of 1.53 nm² by 25 Å, with a dipole correction. Its k-mesh is 2×2 shifted for structures and 3×3 shifted for energies, which are extrapolated from a Gaussian smearing of 0.2 eV. Each energy had a search for lower electronic states. rev-vdW-DF2's also tested for a magnet, and the other methods have spin only where it found one. In a bond or a structure the slab's atoms are marked (s) and the layer's (l), and z is from the slab's highest atom under the layer alone. Atoms count as bonded within 1.22 times the sum of their covalent radii plus 0.1 Å, and hollows of different stacking aren't told apart. Wavenumbers are with the slab held still, so by the reduced mass the stretch of a bond to one of its atoms is too low, by up to about half where that atom is much the lighter. The layer is held still too, so the stretch of a heavy atom's bond to one of its light atoms can be several times too low. The layer's copies are spectators, and whatever the equation names is added to them. Every structure has that same count, which stay whole on the slab but are arranged anew, and its energy is taken against the layer alone, as its own search arranged it, which needn't be the lowest way. What is added can squeeze the spectators into the rest of a small cell, which can cost more than on a wide face at this coverage. Only a metal atom that is added, bare or in a complex, may bond to spectators, and not if one of its ligands is their like. Any other bond to one counts as another species, and so as another step. Whether such a layer would form, or last at a process's temperature, isn't tested here. Each reactant and product is at its lowest found, in a cell of its own with the whole layer. But SiHCl3* was sought by landing the free molecule, so a lower form may lie behind a barrier. A path may pass through such a form, and the values still count from the given one.", "the_layer_alone_in_rev-vdW-DF2": {"copies_by_their_bonds": {"Cl to 1 Si and 1 Ta": 6, "Cl to 1 Si": 5, "Cl to 2 Ta": 1}, "it_rebuilds_the_face": "It moves atoms of the slab by up to about 1.3 Å."}, "search": "The learned potential PET-MAD began 18 scans and 40 guesses with the bonds half made, tried tops in 112 further arrangements of the spectators, and refined the lowest. DFT tried 1 of its lowest paths, and a lower one may exist. Moves between sites, of the spectators too, are taken to be faster than the step.", "known_errors": ["Against 15 barriers of small molecules on Ru, Rh, Ir and NiAl, derived from measurements (three are those of functionals that match molecular beams, one of them RPBE), the mean absolute error was 0.41 eV (46% of the mean size) in rev-vdW-DF2, 0.50 (55%) in r²SCAN+rVV10, 0.35 (39%) in optB88-vdW and 0.16 (18%) in RPBE. On average rev-vdW-DF2 put the 7 from the gas 0.56 eV (77%) too low, the 5 splittings on the surface 0.29 eV (31%) too low and the 3 recombinations 0.28 eV (22%) too high. In rev-vdW-DF2, 29 differences between them of over 0.2 eV (0.87 on average) were 58% off, and 86% had the right sign. So rev-vdW-DF2 missed our pass mark (0.2 eV and 25%, with differences under 50% off and 85% right in sign). RPBE met it. Trends between faces are barely tested. No measured case had a halogen, a precursor or a large ligand, or was on Mo or a silicide.", "That check is of clean faces. Among spectators only two values were checked, water's binding among O on Ru and CO's barrier to burning among O on Rh (with 0.44 of a layer, against the measured 0.5), and the mean absolute error was 0.18 eV (20% of the mean size) in rev-vdW-DF2, 0.33 (37%) in r²SCAN+rVV10, 0.18 (21%) in optB88-vdW and 0.27 (30%) in RPBE. These are too few for a pass.", "A lower arrangement may exist. A fragment that is no step's reactant has seldom had such a start.", "Of 161 random states and tops on covered faces, a search twice as long from another seed found one lower by over 0.1 eV for 29 (18%), by 1.12 eV at most, and only a higher one for 25. It found one for 1 of the 2 that had none.", "In 14 random cases with no spin in the narrower cells, VASP's r²SCAN+rVV10 gave the saddles' heights over their two ends within 0.008 eV of this program's on average (1.0% of their mean size), and 0.04 eV at worst."], "outcome": "The top is a saddle that was converged on DFT's forces, with a negative curvature along its mode. DFT relaxations from its two sides gave the structures before and after it. Those could stop at 0.05 eV/Å, so either may be a shelf and no true minimum.", "top_above_the_reactants_eV": {"covered": {"r²SCAN+rVV10": 2.25, "optB88-vdW": 1.83, "RPBE": 2.92}, "clean": {"r²SCAN+rVV10": 0.54, "optB88-vdW": 0.54, "RPBE": 0.64}}, "top_above_the_free_molecule_eV": {"covered": {"r²SCAN+rVV10": 1.93, "optB88-vdW": 1.42, "RPBE": 3.12, "signs": "agree"}, "clean": {"r²SCAN+rVV10": 0.13, "optB88-vdW": 0.03, "RPBE": 0.86}}, "rise_of_the_top_from_the_clean_face_eV": {"r²SCAN+rVV10": 1.81, "optB88-vdW": 1.4, "RPBE": 2.26, "signs": "agree"}, "rates": {"about": "By transition-state theory, at kT/h over the highest in free energy of the top and the two sides, with no tunnelling, diffusion or count of equivalent paths. Where two fragments meet, a constant is per site, and is to be multiplied by both coverages. The adsorbate's atoms vibrate harmonically on a rigid slab, with imaginary modes and those under 50 cm⁻¹ raised to that, which understates the entropy of what is loosely bound. They leave out the layer's own vibrations and the entropy of its arrangements. The products apart have no energy here, so no rise to them is counted.", "°C": [200, 300, 400], "forward": {"rev-vdW-DF2_zero_point_change_to_the_top_eV": -0.07, "rev-vdW-DF2_prefactor_over_the_top_at_300_°C_per_s": "3.5e+11", "log10_rate_constant_per_s": {"rev-vdW-DF2": [-7.1, -3.9, -1.6], "r²SCAN+rVV10": [-11.7, -7.6, -4.7], "optB88-vdW": [-7.3, -4.0, -1.7], "RPBE": [-18.8, -13.5, -9.8], "range": [11.7, 9.6, 8.2], "range_without_RPBE": [4.6, 3.7, 3.1]}}, "from_the_gas": {"about": "Of an ideal gas that is trapped at every collision, and then either leaves or takes this step, on 15 sites a nm². It assumes a free way to where the path begins, which may be a ready hole in the layer, so the real chance may be orders of magnitude lower.", "collisions_per_site_and_s_at_10_Pa": [6900.0, 6300.0, 5800.0], "log10_chance_per_collision_if_the_way_in_is_free": {"rev-vdW-DF2": [-20.6, -17.7, -15.6], "r²SCAN+rVV10": [-24.9, -21.2, -18.6], "optB88-vdW": [-19.5, -16.7, -14.8], "RPBE": [-37.6, -31.7, -27.5], "range": [18.1, 15.0, 12.7], "range_without_RPBE": [5.4, 4.5, 3.8]}}}, "in_rev-vdW-DF2": {"apart": {"SiHCl3*": "it lies clear of the slab", "Cl*": "Cl to 2 Ta"}, "along_the_path": {"before": {"eV_against_the_top_on_the_structures_mesh": -0.99, "parting_Si2–Cl4_Å": 2.06, "bonded": "no bond to the slab"}, "top": {"eV_against_the_top_on_the_structures_mesh": 0.0, "parting_Si2–Cl4_Å": 2.25, "bonded": "Cl to 1 Si"}, "after": {"eV_against_the_top_on_the_structures_mesh": -0.61, "parting_Si2–Cl4_Å": 3.54, "bonded": "Si to 1 Si; Cl to 1 Si"}}, "at_the_top": {"bonds_to_the_slab_Å": {"Cl4–Si(s)": [2.45]}, "own_bonds_Å": {"Cl1–Si2": 2.06, "Si2–H3": 1.58, "Si2–Cl4": 2.25, "Si2–Cl5": 2.06}, "bader_charge_e": -0.25, "bader_charges_e": {"Cl1": -0.71, "Si2": 2.35, "H3": -0.53, "Cl4": -0.66, "Cl5": -0.7}, "work_function_eV": {"the_layer_alone": 5.36, "with_it": 5.44}, "wavenumbers_cm-1": "157i 43 59 63 101 138 159 171 226 283 450 546 729 812 1363", "to_the_nearest_spectators_Å": ["H3–Cl(l) 2.83", "Cl5–Cl(l) 3.25", "Cl1–Cl(l) 3.32"], "structure_Å": "Cl1 0.00 0.00 3.51; Si2 1.49 -0.80 2.33; H3 0.82 -2.00 1.55; Cl4 2.73 1.06 2.07; Cl5 2.80 -1.76 3.60; Si(s) 2.41 1.72 -0.27; Cl(l) -0.94 -4.06 2.38; Cl(l) 3.40 -3.35 0.83; Cl(l) -1.80 -1.30 1.04"}}, "notes": ["The two faces' tops are bound in unlike ways, so their difference includes a change of path.", "In RPBE the reactant lies above the free molecule at this structure, so barriers and rates from that state mean little there."], "doubts": ["Some of these results are doubtful; see the notes after them."], "notes_on_the_results": {"doubts": ["SiHCl3*, with the layer, moves an atom of the slab by about 1.27 Å, so it doesn't simply lie on the face as that was cut.", "In rev-vdW-DF2 3 of 5 starts of SiHCl3* on the clean face didn't stay as they were. The lowest of those became SiCl3* + H*, 0.55 eV below the given state, which may be short-lived.", "Cl*, with the layer, moves an atom of the slab by about 1.5 Å, so it doesn't simply lie on the face as that was cut.", "The top, with the layer, moves an atom of the slab by about 1.55 Å, so it doesn't simply lie on the face as that was cut."]}, "run_times": ["a search for a fragment's layers with the learned potential PET-MAD (108 atoms): 3,490 s on 16 vCPUs (AMD EPYC).", "anneals by molecular dynamics, and relaxations with a learned potential, and not DFT (99 atoms): 97 s on one shared H100.", "relaxations with a learned potential, and not DFT (99 atoms): 2 s on one shared H100.", "rev-vdW-DF2 relaxation of a slab in our DFT code, 5 runs (99 atoms): 101 to 221 s each on 16 vCPUs (AMD EPYC).", "rev-vdW-DF2 single point on a slab in our DFT code, with a search for lower electronic states, 3 runs (99 to 104 atoms): 71 to 390 s each on 16 vCPUs (AMD EPYC, Intel Xeon).", "a search for a fragment's poses with the learned potential PET-MAD (92 atoms): 491 s on 16 vCPUs (AMD EPYC).", "a search for a step's saddles with the learned potential PET-MAD, 2 runs (92 to 104 atoms): 1,852 to 4,410 s each on 16 vCPUs (AMD EPYC).", "a search for a fragment's poses among spectators with the learned potential PET-MAD (104 atoms): 848 s on 16 vCPUs (AMD EPYC).", "rev-vdW-DF2 search for a saddle and its ends in our DFT code, with the learned potential PET-MAD choosing the steps (104 atoms): 717 s on 16 vCPUs (AMD EPYC).", "r²SCAN+rVV10 single point on a slab in our DFT code, with a search for lower electronic states, 2 runs (99 to 104 atoms): 211 to 283 s each on 16 vCPUs (AMD EPYC).", "optB88-vdW single point on a slab in our DFT code, with a search for lower electronic states, 2 runs (99 to 104 atoms): 71 to 110 s each on 16 vCPUs (AMD EPYC).", "RPBE single point on a slab in our DFT code, with a search for lower electronic states, 2 runs (99 to 104 atoms): 57 to 81 s each on 16 vCPUs (AMD EPYC, Intel Xeon).", "rev-vdW-DF2 force constants of an adsorbate by finite differences in our DFT code (104 atoms): 1,781 s on 16 vCPUs (Intel Xeon)."]}